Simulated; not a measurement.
{"step": "Ta(NH)Cl2* → Ta(NH)Cl* + Cl*", "face": "ε-TaN(10-11)", "about": "Part of a network of reactions for the thermal atomic layer deposition of TaN on itself. The slab was cut from the crystal at rev-vdW-DF2's lattice (a = 5.210, c = 2.913 Å), and is 9.2 Å thick, with its lowest 58% of atoms held and N outermost. In rev-vdW-DF2 it had the lowest surface energy of 12 endings with the film's own formula, of 4 low-index faces that aren't polar, each in its smallest cell. In rev-vdW-DF2's tests of this slab with Cl, CO and an adatom, a finer k-mesh than the energies' moved an energy of adsorption by up to 0.02 eV (0.7%), a wider cell (where the site was the same) by 0.006 eV (0.3%), and more held layers by 0.03 eV (1.1%), where the percentages are of those energies' mean size. Vibrations are taken on a rigid slab, so by the reduced mass the stretch of a bond to one of its N, other than H's, can be a quarter or more too low. The film is taken to be this form of the crystal, though it may grow in another, or be amorphous.", "method": "Plane-wave PAW DFT in our DFT code. rev-vdW-DF2 made the structures and vibrations, from starts that learned potentials proposed, and r²SCAN+rVV10, optB88-vdW and RPBE are single points on those structures. optB88-vdW is close kin to rev-vdW-DF2, so their agreement shows little, and RPBE has no dispersion, so it binds large fragments too weakly. A star marks what is adsorbed. Each fragment is alone in its cell on a clean face, where a film that grows is crowded and rough. Energies are electronic, with no zero-point energy unless they say so. The slab is Ta48N48, with its lowest 56 atoms held, in a cell of 1.12 nm² by 25 Å, with a dipole correction. Its k-mesh is 2×2 shifted for structures and 3×3 shifted for energies, which are extrapolated from a Gaussian smearing of 0.2 eV. Each energy had a search for lower electronic states. rev-vdW-DF2's also tested for a magnet, and the other methods have spin only where it found one. Wavenumbers are with the slab held still, so by the reduced mass the stretch of a bond to one of its atoms is too low, by up to about half where that atom is much the lighter. Reactants and products are each at their lowest found, and apart, from runs that aren't among those timed here. Atoms count as bonded within 1.22 times the sum of their covalent radii plus 0.1 Å, and hollows of different stacking aren't told apart.", "search": "The learned potential PET-MAD began 18 scans and 40 guesses with the bonds half made, and refined the lowest, which it also tried at 24 other places. Another learned potential climbed from 32 copies of the lowest tops. A second search began from a low pose of Ta(NH)Cl2* that DFT had relaxed, and DFT also tried pulling that apart. DFT tried 3 of the lowest paths, and a lower one may exist. Moves between sites and conformers are taken to be faster than the step. One calculator jumped between all these structures, which is the likely cause of any warning on its trajectory's energy.", "known_errors": ["Against 15 barriers of small molecules on Ru, Rh, Ir and NiAl, derived from measurements (three are those of functionals that match molecular beams, one of them RPBE), the mean absolute error was 0.41 eV (46% of the mean size) in rev-vdW-DF2, 0.50 (55%) in r²SCAN+rVV10, 0.35 (39%) in optB88-vdW and 0.16 (18%) in RPBE. On average rev-vdW-DF2 put the 7 from the gas 0.56 eV (77%) too low, the 5 splittings on the surface 0.29 eV (31%) too low and the 3 recombinations 0.28 eV (22%) too high. In rev-vdW-DF2, 29 differences between them of over 0.2 eV (0.87 on average) were 58% off, and 86% had the right sign. So rev-vdW-DF2 missed our pass mark (0.2 eV and 25%, with differences under 50% off and 85% right in sign). RPBE met it. Trends between faces are barely tested. No measured case had a halogen, a precursor or a large ligand, or was on Mo or a silicide.", "In all 26 whole reactions that were checked against tabulated enthalpies (of metal halides, carbonyls and RuO₄), all four methods put the way from the gaseous precursor to the film too far uphill, by a mean 1.6 to 1.9 eV a molecule (47% to 57% of the mean size). Their spread doesn't show this error, and how it's shared among the steps is unknown.", "A random 162 steps were searched again on PET-MAD alone, about three times as hard and from another seed. In rev-vdW-DF2 its top was over 0.1 eV lower (about 14% of a typical barrier) in 24, and that much higher in 11. Only 10 of the lower ones were converged saddles that lead to the products, and those were at most 0.5 eV lower.", "As a test of the program alone, VASP made r²SCAN+rVV10 single points on the same structures for 1099 steps of smaller fragments without spin. Its barriers differed from our DFT code's by a mean 0.004 eV (0.6% of their mean size), and by at most 0.03."], "outcome": "The top is a saddle that was converged on DFT's forces, with a negative curvature along its mode. DFT relaxations from its two sides gave the structures before and after it. Those could stop at 0.05 eV/Å, so either may be a shelf and no true minimum.", "top_above_the_reactants_eV": {"rev-vdW-DF2": 0.62, "r²SCAN+rVV10": 0.67, "optB88-vdW": 0.67, "RPBE": 0.71, "range": "0.09 eV, 13% of their mean size (0.05 eV without RPBE)"}, "reaction_energy_eV": {"rev-vdW-DF2": -0.12, "r²SCAN+rVV10": -0.15, "optB88-vdW": -0.13, "RPBE": -0.25, "range": "0.13 eV, 80% of their mean size (0.03 eV without RPBE)", "signs": "agree"}, "rates": {"about": "By transition-state theory, at kT/h over the highest in free energy of the top and the two sides, with no tunnelling, diffusion or count of equivalent paths. Where two fragments meet, a constant is per site, and is to be multiplied by both coverages. The adsorbate's atoms vibrate harmonically on a rigid slab, with imaginary modes and those under 50 cm⁻¹ raised to that, which understates the entropy of what is loosely bound.", "°C": [200, 300, 400], "forward": {"rev-vdW-DF2_zero_point_change_to_the_top_eV": -0.01, "rev-vdW-DF2_prefactor_over_the_top_at_300_°C_per_s": "4.6e+12", "log10_rate_constant_per_s": {"rev-vdW-DF2": [6.1, 7.3, 8.1], "r²SCAN+rVV10": [5.7, 6.9, 7.8], "optB88-vdW": [5.6, 6.9, 7.8], "RPBE": [5.2, 6.5, 7.5], "range": [0.9, 0.8, 0.6], "range_without_RPBE": [0.5, 0.4, 0.3]}}, "backward": {"rev-vdW-DF2_zero_point_change_to_the_top_eV": -0.01, "rev-vdW-DF2_prefactor_over_the_top_at_300_°C_per_s": "2.5e+12", "log10_rate_constant_per_s": {"rev-vdW-DF2": [4.6, 6.0, 7.0], "r²SCAN+rVV10": [3.8, 5.3, 6.4], "optB88-vdW": [4.0, 5.5, 6.5], "RPBE": [2.3, 4.1, 5.3], "range": [2.3, 1.9, 1.7], "range_without_RPBE": [0.8, 0.7, 0.6]}}}, "in_rev-vdW-DF2": {"apart": {"Ta(NH)Cl2*": "Ta to 1 N and 4 Ta; Cl to 1 Ta; N to 2 Ta", "Ta(NH)Cl*": "Ta to 1 N and 4 Ta; N to 2 Ta", "Cl*": "Cl to 2 Ta"}, "along_the_path": {"before": {"eV_against_the_top_on_the_structures_mesh": -0.17, "parting_Ta1–Cl3_Å": 2.48, "bonded": "Ta to 2 N and 4 Ta; Cl to 1 Ta; N to 2 Ta"}, "top": {"eV_against_the_top_on_the_structures_mesh": 0.0, "parting_Ta1–Cl3_Å": 3.11, "bonded": "Ta to 2 N and 4 Ta; Cl to 1 Ta; N to 2 Ta"}, "after": {"eV_against_the_top_on_the_structures_mesh": -0.59, "parting_Ta1–Cl3_Å": 4.25, "bonded": "Ta to 2 N and 4 Ta; Cl to 2 Ta; N to 1 Ta"}}, "at_the_top": {"bonds_to_the_slab_Å": {"Ta1–N(s)": [1.97, 2.09], "Ta1–Ta(s)": [2.75, 3.17, 3.18, 3.33], "Cl3–Ta(s)": [2.54], "N4–Ta(s)": [2.15, 2.4]}, "own_bonds_Å": {"Ta1–Cl2": 2.31, "Ta1–N4": 2.03, "N4–H5": 1.02}, "bader_charge_e": -0.33, "bader_charges_e": {"Ta1": 2.0, "Cl2": -0.6, "Cl3": -0.68, "N4": -1.44, "H5": 0.39}, "work_function_eV": {"clean": 4.28, "with_it": 4.36}, "d_band_centre_of_the_bonded_atoms_when_clean_eV": 0.95, "largest_move_of_a_slab_atom_Å": 0.25, "wavenumbers_cm-1": "83i 44 66 90 98 155 180 228 240 368 452 559 660 703 3415", "structure_Å": "Ta1 0.00 0.00 1.05; Cl2 -0.92 0.62 3.07; Cl3 1.76 2.55 1.34; N4 1.64 -1.18 0.90; H5 2.06 -1.72 1.67; Ta(s) -1.44 0.12 -1.29; Ta(s) 0.44 2.71 -0.83; Ta(s) 0.58 -2.54 -0.76; N(s) 0.65 0.66 -0.83; Ta(s) 2.78 -0.01 -0.50; N(s) -1.04 -1.45 0.22"}}, "run_times": ["a search for a fragment's poses with the learned potential PET-MAD (101 atoms): 593 s on 16 vCPUs (AMD EPYC).", "a search for a step's saddles with the learned potential PET-MAD, 2 runs (101 atoms): 405 to 657 s each on 16 vCPUs (AMD EPYC, Intel Xeon).", "rev-vdW-DF2 search for a saddle and its ends in our DFT code, with the learned potential PET-MAD choosing the steps, 4 runs (101 atoms): 1,069 to 2,216 s each on 16 vCPUs (AMD EPYC, Intel Xeon).", "rev-vdW-DF2 relaxation of a slab in our DFT code (96 atoms): 72 s on 16 vCPUs (AMD EPYC).", "rev-vdW-DF2 single point on a slab in our DFT code, with a search for lower electronic states, 3 runs (96 to 101 atoms): 51 to 1,028 s each on 16 vCPUs (AMD EPYC, Intel Xeon).", "r²SCAN+rVV10 single point on a slab in our DFT code, with a search for lower electronic states, 2 runs (96 to 101 atoms): 514 to 590 s each on 16 vCPUs (AMD EPYC, Intel Xeon).", "optB88-vdW single point on a slab in our DFT code, with a search for lower electronic states, 2 runs (96 to 101 atoms): 78 to 98 s each on 16 vCPUs (AMD EPYC).", "RPBE single point on a slab in our DFT code, with a search for lower electronic states, 2 runs (96 to 101 atoms): 100 to 153 s each on 16 vCPUs (AMD EPYC, Intel Xeon).", "searches for saddles and their ends with a learned potential, and not DFT (101 atoms): 19 s on one shared H100.", "rev-vdW-DF2 force constants of an adsorbate by finite differences in our DFT code (101 atoms): 903 s on 16 vCPUs (AMD EPYC)."]}